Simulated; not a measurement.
{"material": "amorphous Ta₇₅Ti₁₅Ba₁₀ oxide", "nominal_atomic_percent": {"Ba": 3.05, "O": 69.47, "Ta": 22.9, "Ti": 4.58}, "how_its_cells_were_made": "The learned potential PET-MAD-S 1.6 cooled 6 melts of about 99 atoms (starting temperature 3800 to 4400 K) at 83 to 97 K/ps, with its pressure corrected to DFT's, to 45% of their starting temperature, and then to 300 K in a few ps. VASP, in r²SCAN+rVV10 without spin, then relaxed each glass's atoms and volume at 0 K. Springs kept the hot anions from pairing. So fast a quench leaves more disorder than a real glass has, and the composition may really crystallise or unmix.", "cell": "Number 5 of 6. One cell's values scatter about the glass's.", "atoms_in_the_cell": {"Ba": 3, "O": 68, "Ta": 22, "Ti": 5}, "structure": {"method": "A learned potential's quench, last relaxed in r²SCAN+rVV10 by our DFT code.", "cubic_cell_side_angstrom": 11.062, "positions_angstrom": {"Ba": [[5.62, 1.5, 5.3], [6.46, 3.51, 1.49], [0.16, 9.62, 0.69]], "O": [[7.14, 4.54, 8.65], [4.05, 7.96, 10.19], [2.33, 5.84, 10.6], [4.69, 5.55, 1.3], [1.92, 9.86, 3.93], [4.32, 8.54, 3.36], [10.06, 6.61, 4.88], [5.43, 9.56, 5.99], [8.03, 8.88, 3.93], [9.88, 2.43, 5.46], [3.48, 4.69, 8.2], [5.37, 5.0, 6.58], [5.41, 2.89, 10.02], [4.42, 10.68, 8.13], [5.39, 10.92, 10.53], [8.08, 4.8, 6.16], [9.87, 10.55, 2.57], [2.92, 1.51, 6.17], [8.44, 1.71, 3.25], [10.6, 2.33, 1.56], [3.15, 1.91, 9.23], [4.97, 5.77, 9.65], [1.54, 6.29, 4.7], [6.33, 3.67, 4.21], [9.57, 4.91, 10.0], [3.28, 1.12, 3.73], [1.28, 11.03, 8.97], [0.97, 5.28, 1.87], [6.85, 7.21, 5.69], [2.8, 4.12, 5.85], [6.67, 10.67, 2.24], [1.07, 2.53, 7.85], [6.82, 1.09, 8.45], [3.38, 10.4, 1.55], [8.95, 6.76, 8.2], [8.27, 9.15, 7.24], [3.02, 3.35, 1.67], [9.48, 6.7, 2.09], [10.4, 4.28, 3.6], [4.43, 7.23, 7.56], [10.61, 9.09, 8.91], [1.81, 1.04, 0.54], [2.47, 10.08, 6.41], [9.41, 7.71, 10.71], [2.38, 8.55, 8.44], [8.99, 4.26, 1.25], [5.64, 8.27, 1.18], [2.0, 6.32, 7.37], [0.25, 8.35, 6.56], [4.93, 1.32, 1.52], [10.43, 1.3, 10.08], [3.0, 6.72, 2.43], [10.67, 5.03, 7.12], [7.07, 6.07, 0.27], [4.83, 2.58, 7.56], [0.4, 0.29, 6.31], [8.22, 2.23, 10.73], [6.71, 6.16, 3.22], [6.87, 8.16, 9.49], [9.4, 0.46, 7.73], [4.57, 5.96, 4.43], [0.72, 3.38, 10.42], [3.19, 7.83, 5.61], [0.76, 7.86, 2.83], [9.34, 2.94, 8.26], [8.43, 10.27, 10.05], [7.66, 10.99, 5.16], [0.69, 1.46, 3.91]], "Ta": [[1.36, 1.65, 9.86], [7.25, 9.01, 5.67], [2.48, 8.05, 3.81], [10.18, 2.46, 3.42], [5.16, 10.22, 1.17], [3.63, 5.82, 6.17], [1.86, 0.39, 5.0], [10.87, 6.19, 3.19], [8.5, 0.9, 9.34], [8.87, 4.86, 7.89], [10.48, 1.85, 7.05], [3.91, 9.1, 7.11], [5.02, 1.16, 9.1], [8.78, 8.5, 8.98], [3.17, 6.61, 9.1], [3.15, 1.47, 1.91], [9.95, 3.13, 11.02], [8.23, 10.73, 3.32], [5.07, 6.87, 2.61], [0.34, 6.54, 6.24], [6.57, 5.29, 5.05], [8.88, 6.03, 0.39]], "Ti": [[5.74, 7.27, 10.51], [2.89, 2.96, 7.28], [0.94, 9.64, 7.81], [2.65, 5.19, 1.26], [5.39, 4.16, 8.68]]}}, "density": {"method": "The volume that VASP's r²SCAN+rVV10 gave after the learned potential's quench.", "known_error": "It was 4% from the measured density (root mean square) in 45 oxide glasses and dense films.", "g_per_cm3": 7.02}, "thermal_conductivity": {"method": "Calculated by the harmonic theory of Allen and Feldman, in r²SCAN+rVV10 without spin, by our plane-wave PAW DFT code. That relaxed the cell's atoms again at its volume, to 0.003 eV/Å, and found its force constants by perturbation theory, at 500 eV and Γ. They were interpolated to 4×4×4 wavevectors, with the long-ranged forces of the Born charges. A mode's diffusivity sums its couplings to the others by the heat flux, and we gave that sum's delta function a Gaussian's standard deviation of 1.1 meV, which is four spacings of the lower half of the modes. The modes have Bose–Einstein statistics, and the structure is frozen at every temperature. Anharmonicity, the long free paths of sound waves, any electrons' heat and a film's interfaces are left out.", "known_error": "It usually reads low, and it failed its check on films. For about 55 bulk oxide glasses at room temperature, it gave a median 0.8 of the measured value, and 0.65 to 1.1 for eight in ten. About a quarter of those were measured as diffusivities, which we multiplied by our own heat capacities. For 19 oxide and nitride films the median was 0.8 too, but that range was 0.5 to 1.6, and it predicted the changes between one laboratory's films no better than assuming none. In–Zn and In–Ga–Zn oxides read 0.45 to 0.75, and no oxide of Hf or Zr could be checked. Other temperatures are nearly unchecked, and the cold values can be much lower still, as Si₃N₄'s was at 100 K.", "cautions": ["Some of these results are doubtful; see the notes after them."], "at_300_k_w_per_m_k": 0.683, "along_x_y_and_z_at_300_k_w_per_m_k": [0.622, 0.768, 0.659], "by_temperature_w_per_m_k": {"100 K": 0.356, "150 K": 0.479, "200 K": 0.569, "250 K": 0.635, "300 K": 0.683, "400 K": 0.747, "500 K": 0.783, "600 K": 0.806}, "notes_on_the_results": {"cautions": ["In this cell, some interpolated modes away from Γ are imaginary, and are left out."]}}, "dielectric_response": {"method": "Perturbation theory in r²SCAN+rVV10 by our DFT code, on a shifted 2×2×2 mesh, with the ions' part from the harmonic modes at Γ. One soft mode can dominate that part in a cell.", "known_error": "These weren't themselves checked against measurements. In 356 oxide cells both constants were a median 2% above those of a method in VASP, whose static constant erred by about 25% against measured oxides. That one was 1.6 to 1.8 times too high for five of nine films with much La or Zr, and only 0.4 to 0.6 of the four highest measured constants, those of Nb₂O₅, SrTa₂O₆, LaLuO₃ and a bismuth borate.", "electronic_dielectric_constant": 4.41, "static_dielectric_constant": 21.7, "mean_born_charges_e": {"Ba": 2.93, "O": -2.53, "Ta": 6.22, "Ti": 5.23}}, "run_times": ["r²SCAN+rVV10 relaxation, perturbation theory with a field and Allen–Feldman sums in our DFT code (98 atoms): 589 s on 16 vCPUs (AMD EPYC)."]}